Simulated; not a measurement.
{"property": "adsorption energy", "adsorbate": "CF4", "adsorbate_name": "carbon tetrafluoride", "adsorbate_formula": "CF4", "surface": "dried amorphous SiO₂, with strained, exposed Si and 1.4 free OH per nm²", "series": ["Adsorption of the fluoromethanes on dried amorphous SiO₂, with strained, exposed Si and 1.4 free OH per nm², changing the number of F", "Adsorption of the fluorocarbons on dried amorphous SiO₂, with strained, exposed Si and 1.4 free OH per nm², changing the carbon frame", "Adsorption of compounds of C on dried amorphous SiO₂, with strained, exposed Si and 1.4 free OH per nm², changing the ligands", "Adsorption of the compounds MF4 on dried amorphous SiO₂, with strained, exposed Si and 1.4 free OH per nm², changing the central atom M", "Adsorption of CF4 on amorphous SiO₂, changing how the surface is ended"], "definition": "The energy of the slab with one adsorbate, less those of the relaxed clean slab and the free adsorbate, so that a negative one means binding. It has no zero-point, thermal or spin–orbit term.", "method": "Plane-wave PAW DFT, with a dipole correction and Gaussian smearing of 0.01 eV, extrapolated to none. r²SCAN+rVV10 relaxed the slabs at a cutoff of 570 eV with the Γ point. rev-vdW-DF2, RPBE-D3, HSE06-D3 and ωB97M-V are self-consistent single points on those structures, at 510 eV (570 for ωB97M-V). D3 is the dftd3 library's, with zero damping for RPBE and Becke–Johnson damping for HSE06. The free adsorbate is in a box, at Γ. The DFT code's cutoffs are the middle of a smooth edge, and its single points have its search for lower electronic states. The slab's runs have no spin, and that with the adsorbate was tested for a magnetic state.", "slab": "The slab was cut from a glass that the learned potential PET-MAD-S 1.6 quenched from the melt, and that r²SCAN+rVV10 relaxed to zero stress. Its lower part is held, and the cut bonds there are capped with H or OH. That potential chose which silanols to condense, and annealed the top, and r²SCAN+rVV10 then chose among several forms. Its cell has 58 O, 29 Si and 8 H, and one adsorbate on one side, which is 0.69 per nm².", "search": "The learned potential PET-MAD with D3 and another learned potential proposed poses from 208 starts and 48 further moves. DFT took a few steps in 10 trials, and went on to relax 4. The search was for the whole molecule, and didn't look for its reactions, whose products may lie much lower. Starts were put in contact, so a barrier may lie between the gas and a structure here.", "known_errors": "Against 14 measured energies of small molecules on hydroxylated silica, r²SCAN+rVV10 failed our check. It missed them by 0.51 eV on average (95% of their mean), mostly binding too strongly, and changes between like cases by 0.30 eV (326%). The other methods' errors in the energies were 83% in rev-vdW-DF2, 78% in RPBE-D3, 101% in HSE06-D3 and 93% in ωB97M-V. All but one of those cases set a powder against the best site of a small patch of glass, which has deep hollows and strained Si. They leave out additions across a Si–O bond, by a rule made after the first results. On quartz, the one crystal, r²SCAN+rVV10's error was 5%. None of those adsorbates had F. In 76 adsorptions of molecules on silicon and, less often, its oxide and nitride, mostly weak ones, the mean differences from our values corrected to CCSD(T) were 8% (0.05 eV) for r²SCAN+rVV10, 10% for rev-vdW-DF2, 12% for ωB97M-V, 15% for RPBE-D3 and 17% for HSE06-D3. In 70 random cases, two searches that were at least as thorough as this one differed by over 0.05 eV in five (by up to 1.2 eV, or about 50%), and in a sixth only one of them found a minimum with the molecule whole. So a lower structure is missed in a few per cent or more. In 25 cases, 1.3 to 2 times the area moved the energy by 0.02 eV on average (1%), and 0.19 at most. In 27 cases on nine crystalline faces, a slab half as thick again moved it by 0.01 eV on average (1%) and 0.08 at most, but on rutile TiO₂(110) the thickness moved it by up to 0.3 eV (12%). ", "notes": ["This is one patch of 1.5 nm² of one glass, whose sites differ from each other and from other patches'. It has strained small rings, and hollows about 5 Å deep. Its two silanols are a vicinal pair, with no hydrogen bond. One top Si is strongly flattened, and may be unusually reactive.", "The energies here count from a higher, metastable form."], "adsorption_energy_eV": {"r²SCAN+rVV10": -0.34, "rev-vdW-DF2": -0.24, "RPBE-D3": -0.17, "HSE06-D3": -0.23, "ωB97M-V": -0.32}, "agreement": "The 5 functionals agree on the sign. They span 0.17 eV, or 50% of r²SCAN+rVV10's value.", "in_r²SCAN+rVV10": {"geometry": {"about": "A bond here is a distance within 0.4 Å of the sum of two covalent radii, or 0.3 Å with H.", "binding": "No atom of it is within bonding distance of the surface, and it has no ordinary hydrogen bond.", "pair_that_comes_nearest_to_a_bond_ang": {"adsorbate F to surface Si": 3.38}, "height_of_its_lowest_F_over_the_outermost_O_ang": -1.56, "its_most_changed_bonds_free_and_adsorbed_ang": {"C–F": [[1.324, 1.327], [1.324, 1.323], [1.324, 1.324], [1.324, 1.324]]}, "largest_move_in_the_slab_but_for_H_ang": {"O": 0.02}, "shortest_distance_to_its_periodic_images_ang": 10.13}, "parts_of_the_energy_eV": {"straining_the_slab": 0.0, "straining_the_adsorbate": 0.0, "joining_the_two_in_those_shapes": -0.34}, "rVV10's_term_within_the_whole_eV": -0.22, "bader_charges_e": {"net_on_the_adsorbate's_atoms": -0.02}, "dipole_of_the_free_adsorbate_debye": 0.0, "shift_of_the_vacuum_level_on_adsorption_eV": -0.01, "vibrations": {"about": "Harmonic and unscaled. The slab is fixed. Modes against the surface are rough, and those under 100 cm⁻¹ aren't listed.", "free_per_cm": [1242, 1238, 1238, 901, 623, 623, 623, 429, 429], "adsorbed_per_cm": [1233, 1227, 1221, 899, 623, 623, 618, 433, 429], "change_of_zero_point_energy_on_adsorption_eV": 0.02}, "other_relaxed_structures": [{"binding": "No atom of it is within bonding distance of the surface. It accepts 1 hydrogen bond.", "energy_from_the_same_zero_eV": -0.3}], "structure": {"about": "In Å, from the slab's nearest atom, with z along the outward normal.", "cell_ang": [[12.048, 0.0, 0.0], [-0.184, 12.041, 0.0], [0.0, 0.0, 27.0]], "adsorbate": ["C -2.95 -1.16 -0.22", "F -2.98 0.13 0.08", "F -2.26 -1.82 0.70", "F -4.19 -1.63 -0.24", "F -2.39 -1.33 -1.41"], "nearest_atoms_of_the_slab": ["O 0.00 0.00 0.00", "O -5.45 -2.01 -2.92", "O -7.15 -1.39 0.30", "O -5.30 0.67 -1.91", "O 0.60 -2.46 -0.31", "H 0.04 0.95 -0.13", "O -3.15 0.49 -3.92", "Si -6.03 -0.47 -2.83", "O -4.77 2.92 -0.72", "O 0.83 -0.74 -2.45", "O -0.04 -3.65 -2.40", "O -0.79 1.24 -3.06", "Si 1.02 -0.94 -0.83", "H -7.59 -2.24 0.42", "Si 0.28 -3.98 -0.84", "O -1.00 -5.06 -0.61", "O -2.93 2.75 -2.57", "Si -6.04 1.94 -1.17", "Si -2.19 1.78 -3.63"]}}, "orbital_levels_from_the_vacuum_eV": {"about": "A thin slab's edges differ from a thick crystal's, and may be those of either face. An empty level within 1.2 eV of the vacuum is left out.", "r²SCAN+rVV10": {"clean_slab_over_the_whole_zone": {"highest_filled": -8.0, "lowest_empty": -2.19}, "free_adsorbate": {"highest_filled": -10.92}, "with_the_adsorbate_on_the_mesh": {"highest_filled": -7.99, "lowest_empty": -2.18, "shares_of_those_on_the_adsorbate": [0.0, 0.02]}}, "HSE06": {"clean_slab_over_the_whole_zone": {"highest_filled": -8.93, "lowest_empty": -2.01}, "free_adsorbate": {"highest_filled": -12.25}, "with_the_adsorbate_on_the_mesh": {"highest_filled": -8.91, "lowest_empty": -1.99, "shares_of_those_on_the_adsorbate": [0.0, 0.03]}}}, "runs_below": "They are those on the slab with its adsorbate, and any that ran out of memory. The references' had like inputs, and are left out with their warnings. The first steps were stopped after six on purpose, which the DFT code can call a failure.", "run_times": ["relaxations with a learned potential, and not DFT (100 atoms): 17 s on one shared H100.", "search for poses with the learned potential PET-MAD-S 1.6.0 and D3 (100 atoms): 1,631 s on 16 vCPUs (AMD EPYC).", "r²SCAN+rVV10 first steps from several poses in the DFT code, 3 runs (100 atoms): 130 to 300 s each on 8 vCPUs (AMD EPYC, Intel Xeon).", "r²SCAN+rVV10 relaxation, 4 runs (100 atoms): 27 to 318 s each on 8 vCPUs (AMD EPYC, Intel Xeon).", "r²SCAN+rVV10 forces at displaced structures, for vibrations, in the DFT code (100 atoms): 1,074 s on 8 vCPUs (Intel Xeon).", "r²SCAN+rVV10 single point, 3 runs (100 atoms): 83 to 232 s each on 8 vCPUs (AMD EPYC, Intel Xeon).", "rev-vdW-DF2 and RPBE single points (100 atoms): 62 s on 8 vCPUs (Intel Xeon).", "HSE06 single point (100 atoms): 181 s on 8 vCPUs (AMD EPYC).", "ωB97M-V single point (100 atoms): 537 s on 8 vCPUs (AMD EPYC)."]}